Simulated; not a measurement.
{"formula": "ZnS", "space_group": "P6_3mc", "property": "Pockels effect", "method": {"name": "r²SCAN perturbation theory for χ⁽²⁾, the Raman tensors, the Born charges and the vibrations at Γ, in a clamped cell at 0 K and at low optical frequency", "program": "The DFT code, with our own scripts for combining those by Veithen, Gonze and Ghosez's formula", "known_error": "In our tests on ten bulk crystals with gaps over 1.5 eV in r²SCAN, a main entry was typically 16% from the measured one and 0.6 to 1.3 times it, but three or four times off against films of AlN and GaN, and other entries were rougher."}, "notes": ["r is in Voigt's notation, with x along a and z along c. Symmetry gives the entries that aren't listed, and all change sign in the inverted crystal.", "Each largest value is over all polarisations of the light and directions of the field. The field's sense, which isn't given, is the one that makes r positive, and its parts' signs follow that.", "A field E changes the refractive index n by −n³rE/2.", "The remaining notes are on the crystal's structure and ground state.", "The gap in r²SCAN is typically 20 to 30% too narrow, by our tests."], "caution": "Some of these results are doubtful; see the notes after them.", "structure": {"cell": {"a": 3.809, "c": 12.466}, "sites": [["Zn", "2a", 0, 0, 0], ["Zn", "2b", "1/3", "2/3", 0.25], ["S", "2a", 0, 0, 0.1871], ["S", "2b", "1/3", "2/3", 0.4375]], "relaxed_in": "r²SCAN", "starting_structure": "a measured one from the Crystallography Open Database"}, "values": {"largest_r_pm_per_V": 2.03, "largest_n3r_pm_per_V": 25.8, "largest_n3r_over_the_permittivity_along_the_field_pm_per_V": 2.99, "of_the_largest_r": {"light_polarised": "along c", "field": "along c", "electrons_part_pm_per_V": 1.54, "ions_part_pm_per_V": 0.49, "clamped_permittivity_along_the_field": 8.63, "vibrations_that_give_most": [{"frequency_cm-1": 272, "part_pm_per_V": 0.49, "kinetic_energy": "67% on S and 33% on Zn"}]}, "r_pm_per_V": {"r33": -2.03, "r13": 0.96, "r51": 0.96}, "electrons_parts_pm_per_V": {"r33": -1.54, "r13": 0.68, "r51": 0.68}, "ions_parts_pm_per_V": {"r33": -0.49, "r13": 0.28, "r51": 0.28}, "refractive_indices_for_light_polarised": {"across c": 2.322, "along c": 2.334}}, "measured": ["Measured on ZnS (phase not stated): refractive index 2.356 (single crystal, at 589.3 nm, in the basal plane, uniaxial (hexagonal) form).", "Measured on ZnS (wurtzite, P63mc): refractive index 2.35 (single crystal, at 671 nm, along c, artificial crystals, microscope).", "Measured on ZnS (hexagonal, P63mc): refractive index 2.35 (at 633 nm, in the basal plane).", "Measured on ZnS (phase not stated): refractive index 2.378 (at 589 nm, along c).", "Measured on ZnS (wurtzite, P63mc): refractive index 2.356 (at 589.3 nm, in the basal plane, 293 K)."], "ground_state": {"method": "r²SCAN", "program": "dft", "energy_above_hull_meV_per_atom": 0, "magnetic_order": "none"}, "notes_on_the_results": {"notes": ["The electrons' response keeps r²SCAN's own gap, which is about 2.7 eV on its k-mesh, though a mesh can miss the band edges. The cell is clamped, as above its acoustic resonances, so the part that a piezoelectric strain adds is left out.", "The product n³r is largest for about the same light and field as r.", "The ratio of n³r to the clamped permittivity along the field is largest for about the same light and field as r.", "The k-points, the basis and the real-space grids leave an error of up to about 21% of the largest entry of χ⁽²⁾ or of the Raman tensors. That is the program's own bound, whose part from the k-points was 2 to 25 times the true error in our tests."]}, "run_times": {"this_property": ["r²SCAN DFPT Raman tensors and χ⁽²⁾ with their ground state, 2 runs (8 atoms): 3.9 min (72 k-points, 400-point k-mesh for the field's response in a reduced basis) and 7.4 min (192 k-points, 256-point k-mesh for the field's response in a reduced basis) on 16 vCPUs (AMD EPYC).", "r²SCAN DFPT Γ-point phonons, permittivity and Born charges with their ground state (8 atoms, 147 k-points, 256-point k-mesh for the field's response in a reduced basis): 50 s on 16 vCPUs (AMD EPYC).", "Together these used 3.2 vCPU-hours."]}}